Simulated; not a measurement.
{"what": "Modifying a surface, as before an etch: added I, on bare Nb(110)", "coverage": "4 I atoms in the cell, which is 4.3 per nm², or 1/3 for each (1×1) cell of the unreconstructed face", "series": "The coverage changes, through 1, 3, 4, 6, 9 and 12 in the cell.", "method": "Plane-wave PAW DFT in our DFT code, with a smooth cutoff centred on 570 eV, a shifted 3×4 mesh, a dipole correction, and Gaussian smearing of 0.2 eV, extrapolated to zero. Slabs and gases were relaxed in r²SCAN+rVV10. RPBE and rev-vdW-DF2 are single points on the r²SCAN+rVV10 structures and lattice, and of those only rev-vdW-DF2 has dispersion. The cell keeps the untreated lattice, so a modified layer can be strained. Energies have no zero-point, thermal or spin–orbit terms, and none is a barrier. Each slab's energy had a search for lower electronic states, spin-polarised ones included. Each gas is the lowest of a few shapes, in each functional's own lowest spin, which needn't be the measured ground state.", "starting_surface": "Nb₆₀, over 92.1 Å². The slab was cut from the bulk crystal, with 5 atomic layers. The lowest 2 are held at the bulk's places.", "search": "Basin hopping with short anneals, on the learned potentials PET-MAD-XS and PET-MAD-S (1.6), which have no spin, tried 9,092 structures, with the added atoms on the surface, in its bonds and beneath it. The lowest structures at a lower coverage (repeated at other sites) and with other added elements were also tried here, first on a learned potential. The surface's own atoms could move, but none was added or lost. A structure didn't count if a molecule had come off, if two like added atoms had bonded, if one lay among the held atoms, or if it stood over 6 Å above the starting top. DFT calculated 15 of them and relaxed 9, with PET-MAD-S choosing the optimiser's steps. DFT ranked them without spin, apart from the few that had a search for lower states. The lowest in this cell needn't be the real surface's form, nor one that it can reach.", "known_errors": "This kind's check against measurements passed for structures, and missed for energies and levels. In r²SCAN+rVV10, 25 bond lengths of adatoms on metals, Si and Ge were off by a mean 1.3% (0.03 Å), and the commonest site was right in all 30 layers, though for I on Ni(100) the lowest structure was a rebuilt one, and not the measured overlayer. It overbound H, O, Cl and I on metals by a mean 12% of the bond to the free atom (0.41 eV in 14 cases, against a mark of 8%), and by 28% in the four with a halogen. On those 14, rev-vdW-DF2 erred by 12% and RPBE by 5%. They take the lowest calculated coverage, which can be below the measured one. In r²SCAN+rVV10, eight changes of a work function, ionisation energy or electron affinity were off by a mean 38% (0.51 eV, against a mark of 25%), and 11 of 12 measured signs were right. The largest error was 87% (2.6 eV), for O on diamond, where the search found a rebuilt layer that the real surface needn't have. Against nine measured enthalpies of reactions among main-group gases, the bare electronic energies were off by a mean 2% (0.16 eV) in r²SCAN+rVV10, 8% in RPBE, 5% in rev-vdW-DF2 and 2% in HSE06. Against four of tungsten's fluorides, which also lack spin–orbit coupling, r²SCAN+rVV10 overbound by a mean 7% (0.9 eV). Removal energies haven't been checked against measurements, and aren't etch rates. They can jump by several eV between coverages, with how well the hole heals. Of about 1,600 whose remaining atoms another calculation also reached, a fifth were over 10% lower with the rest in its lowest known form. RPBE's removal energies can be far below the others'. In one test each on Si, TiN and HfO₂, relaxing the slabs in RPBE at its own volume raised them by 1, 5 and 19% (up to 0.65 eV), which closed under a fifth of that difference. A second search, twice as hard and from another seed, ended over 0.05 eV a cell above or below the first in 3 of 78 plain overlayers, and in 33 of 76 rebuilt layers. Those 33 differed by a median 3% of the mean reaction energy (0.04 eV), and four by over 10%. On the same structures and one k-point, VASP differed from our DFT code by a mean 0.7% in both 173 reaction energies (0.01 eV) and 100 removal energies (0.03 eV).", "lowest_structure_in_r²SCAN+rVV10": "The added atoms lie on the surface, and break none of its back bonds.", "reaction_energies_eV (negative is downhill)": [{"reaction": "1/2 I₂(g) → I(surface)", "mean_from_the_starting_surface": {"r²SCAN+rVV10": -3.2, "RPBE": -2.35, "rev-vdW-DF2": -2.87}, "methods_on_its_sign": "they agree", "mean_from_3_to_4_in_the_cell": {"r²SCAN+rVV10": -3.05, "RPBE": -2.14, "rev-vdW-DF2": -2.73}}, {"reaction": "I(g) → I(surface)", "mean_from_the_starting_surface": {"r²SCAN+rVV10": -4.24, "RPBE": -3.34, "rev-vdW-DF2": -3.99}, "methods_on_its_sign": "they agree"}, {"reaction": "HI(g) → I(surface) + 1/2 H₂(g)", "mean_from_the_starting_surface": {"r²SCAN+rVV10": -3.15, "RPBE": -2.31, "rev-vdW-DF2": -2.86}, "methods_on_its_sign": "they agree"}], "taking_off_an_atom": {"about": "The energy to take one atom of the surface into the gas, alone or with ligands from within 5 Å. PET-MAD-S ranked up to 12 unlike atoms that have enough within that reach, mostly with only their own and the nearest others, and DFT relaxed what the easiest of those left behind. That had no further search, so each value is an upper bound on its reaction's energy in this cell. A lone atom was taken from a modified site. Bonds and moves are net changes, since a like atom can drop into the hole. Only these products were tried.", "from_this_surface": [{"leaves_as": "Nb(g)", "its_unpaired_electrons_in_r²SCAN+rVV10": 5, "energy_eV": {"r²SCAN+rVV10": 8.01, "RPBE": 7.49, "rev-vdW-DF2": 8.54}, "methods_on_the_sign": "they agree", "bonds_cut": {"Nb–Nb": 6, "Nb–I": 1}, "atoms_tried": 1, "largest_move_of_the_rest_Å": 1.02}, {"leaves_as": "NbI₃(g)", "its_unpaired_electrons_in_r²SCAN+rVV10": 2, "energy_eV": {"r²SCAN+rVV10": 10.26, "RPBE": 7.62, "rev-vdW-DF2": 9.82}, "methods_on_the_sign": "they agree", "bonds_cut": {"Nb–Nb": 6, "Nb–I": 5}, "its_ligands": "It had 1 of its 3 ligands, and took 2 from other atoms.", "atoms_tried": 1, "largest_move_of_the_rest_Å": 0.21, "with_the_rest_in_its_lowest_known_form": {"about": "Another calculation reached a lower structure of the remaining atoms, by taking Nb off the surface with added I (1 in the cell). Getting there from this one may take several hops, which weren't calculated.", "energy_eV": {"r²SCAN+rVV10": 10.12, "RPBE": 7.42, "rev-vdW-DF2": 9.66}}}], "from_the_starting_surface": [{"leaves_as": "Nb(g)", "its_unpaired_electrons_in_r²SCAN+rVV10": 5, "energy_eV": {"r²SCAN+rVV10": 8.08, "RPBE": 7.62, "rev-vdW-DF2": 8.63}, "methods_on_the_sign": "they agree", "bonds_cut": {"Nb–Nb": 6}, "atoms_tried": 2, "largest_move_of_the_rest_Å": 0.13}]}, "the_modified_layer": {"about": "All in r²SCAN+rVV10, as means over each group. For the surface's own atoms, two numbers are the values before and after the modification. Bonds are judged by distance. A back bond joins two of the starting surface's atoms, other than H and terminal groups, and counts as broken once it's 25% longer or another atom has gone into it. ICOHP (more negative for a stronger covalent bond, and not a bond energy) and the bond order ICOBI come from our DFT code's own, still provisional projection, and compare only between bonds of the same elements. Bader's charges are left out where their basins are in doubt. Löwdin's depend on the projection, and show only trends.", "added_atoms": [{"atoms": "4 I, bonded to 2 Nb", "height_over_those_Å": 2.27, "Bader_charge_e": -0.59, "Löwdin_charge_e": -0.04, "I–Nb": {"length_Å": 2.852, "ICOHP_eV": -2.15, "ICOBI": 0.37}}], "lowest_and_highest_added_atom_over_the_starting_top_Å": [2.26, 2.26], "mean_distance_to_the_nearest_like_added_atom_Å": {"I": 4.66}, "the_surface's_atoms": [{"atoms": "8 Nb, bonded to 1 I of the added atoms", "rise_Å": -0.01, "Bader_charge_e": [-0.1, 0.05], "change_of_Löwdin_charge_e": 0.02, "back_bonds_an_atom": {"before": 6.0, "kept": 6.0}, "kept_back_bonds": {"to": "Nb", "length_Å": [2.827, 2.816], "ICOHP_eV": [-2.13, -2.12], "ICOBI": [0.602, 0.583]}}], "broken_back_bonds_in_the_cell": 0}, "levels_eV": {"work_function_before_and_after": {"r²SCAN+rVV10": [4.69, 3.81], "RPBE": [4.38, 3.62], "rev-vdW-DF2": [4.72, 3.91]}, "its_change": {"r²SCAN+rVV10": -0.89, "RPBE": -0.77, "rev-vdW-DF2": -0.81}}, "other_structures": {"others_that_r²SCAN+rVV10_relaxed_to_within_0.01_to_0.2_eV_a_cell": 0, "some_with_other_sites_or_bonds (which needn't be the next lowest)": [{"r²SCAN+rVV10_energy_above_this_one_eV_a_cell": 0.29, "added_atoms": "2 I bonded to 3 Nb; 1 I bonded to 2 Nb; 1 I bonded to 4 Nb. Broken bonds of the surface's own: 0."}]}, "structure": {"about": "Relaxed in r²SCAN+rVV10, in Cartesian Å, and without its 36 deepest atoms.", "cell": [[10.925, 0.0, 0.0], [-3.973, 8.427, 0.0], [0.0, 0.0, 29.0]], "added": ["I 0.00 0.00 13.48", "I 5.46 0.00 13.48", "I 3.48 4.22 13.48", "I -1.99 4.22 13.48"], "others": ["Nb -2.98 6.32 11.35", "Nb -0.99 2.11 11.35", "Nb 4.47 2.11 11.35", "Nb 2.48 6.32 11.35", "Nb 1.56 0.74 11.21", "Nb 5.39 7.69 11.21", "Nb 5.04 4.96 11.21", "Nb 1.91 3.48 11.21", "Nb 7.03 0.74 11.21", "Nb -0.07 7.69 11.21", "Nb -0.42 4.96 11.21", "Nb 7.38 3.48 11.21", "Nb 0.00 0.00 9.00", "Nb 3.48 4.22 9.00", "Nb 5.46 0.00 9.00", "Nb -1.99 4.22 9.00", "Nb 3.94 7.01 8.96", "Nb 6.49 5.63 8.96", "Nb -1.52 7.01 8.96", "Nb 3.01 1.42 8.96", "Nb 0.47 2.80 8.96", "Nb 5.93 2.80 8.96", "Nb 8.47 1.42 8.96", "Nb 1.02 5.63 8.96"]}, "run_times": ["r²SCAN+rVV10 relaxation of the starting surface in our DFT code, with other functionals' single points (60 atoms): 4,044 s on 16 vCPUs (Intel Xeon).", "r²SCAN+rVV10 relaxations of a gas in our DFT code, with other functionals' single points, 6 runs (1 to 4 atoms): 29 to 1,818 s each on 8 vCPUs (AMD EPYC, Intel Xeon).", "relaxations with the treatment undone, on the learned potential PET-MAD-S (1.6): 13 s on 32 vCPUs (AMD EPYC 9755).", "r²SCAN+rVV10 relaxations of the surfaces that products leave behind, in our DFT code, with other functionals' single points, 2 runs (59 to 60 atoms): 915 to 2,367 s each on 32 vCPUs (AMD EPYC).", "basin hopping on the learned potentials PET-MAD-XS and PET-MAD-S (1.6), 2 runs (64 atoms): 385 to 479 s each on 16 vCPUs (AMD EPYC, Intel Xeon).", "r²SCAN+rVV10 relaxations of a coverage's candidates in our DFT code, with other functionals' single points (64 atoms): 3,148 s on 32 vCPUs (AMD EPYC).", "relaxations with a learned potential, and not DFT, 2 runs (64 atoms): 1 s each on one shared H100."]}